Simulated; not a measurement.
{"formula": "IrSe2", "space_group": "Pnma", "property": "each d shell's own U and V, and the gap and moments with them", "method": {"name": "linear response for U and V in r²SCAN, starting from the crystal as relaxed in r²SCAN", "program": "dft", "settings": {"element": "Ir"}, "run_in": "r²SCAN+U+V", "as_run": ["The DFT code calculated U and V by linear response in r²SCAN, without spin and with no atom moved, and repeated that until they were self-consistent."], "by_quantity": ["band gap: r²SCAN with its own U and V"], "in_general": "U, the repulsion within a d shell, and V, that with the ligands' p shells, come from their occupations' response to shifted levels, self-consistently in r²SCAN, on the ground state's structure and magnetic order. A U belongs to its functional and orbitals, here the 2+ ions'. Gaps missed measured ones by 0.4 eV on average in chlorides, bromides and chalcogenides, and 1 in oxides. MnF₂'s is over 3 eV too narrow. The DFT code calculates the states, their responses and each U and V. Our own scripts take means, gaps and orbitals' shares from its outputs, and the middle of any V that it gives only as a range.", "caveats": ["U and V are calculated, but the orbitals on which they act were chosen here partly for giving gaps nearer to some measured ones, perhaps including this crystal's."]}, "notes": ["The DFT code calculated U and V by linear response in r²SCAN, without spin and with no atom moved, and repeated that until they were self-consistent."], "values": {"mean_U_by_linear_response_in_r²SCAN_in_eV": 4.95, "mean_V_to_the_ligands_by_linear_response_in_r²SCAN_in_eV": 0.5, "band_gap_by_r²SCAN+U+V_in_eV": 0.31, "band_gap_by_r²SCAN+U_with_its_own_U_and_no_V_in_eV": 0.27, "largest_moment_of_an_atom_by_r²SCAN+U+V_in_μB": 0}, "structure": {"cell": {"a": 21.147, "b": 3.762, "c": 5.98}, "sites": [["Ir", "4c", 0.0764, 0.25, 0.0692], ["Ir", "4c", 0.3048, 0.25, 0.057], ["Se", "4c", 0.1223, 0.25, 0.4501], ["Se", "4c", 0.2617, 0.25, 0.6814], ["Se", "4c", 0.3614, 0.25, 0.4264], ["Se", "4c", 0.491, 0.25, 0.7236]], "relaxed_in": "r²SCAN", "starting_structure": "a measured one from the Crystallography Open Database"}, "notes_on_the_results": {"notes": ["U: Ir1 4.91 and Ir2 5.00 eV. V: Ir–Se 0.52 eV at 2.42 Å and 0.48 eV at 2.53 Å, with 0.45 to 0.58 eV at lengths between.", "Raising the d levels of one Ir atom drives electrons out of its shell at 0.371 per eV with the potential held, and at 0.138 once the other electrons have responded, on average over the Ir atoms. U is roughly the difference of those two rates' reciprocals.", "Occupations of the natural d orbitals, out of 1: Ir1, 7.80 electrons, 0.96, 0.93 × 2, 0.57, 0.52 of each spin; Ir2, 7.83 electrons, 0.96, 0.93 × 2, 0.55 × 2 of each spin.", "Band gap: U and V give 0.31 eV, the same U alone gives 0.27 eV, and plain r²SCAN gives 0.23 eV.", "Within 0.3 eV of the k-mesh's band edges, the valence band is 80% Se p and 15% Ir d, and the conduction band 59% Se p and 29% Ir d. Here d is counted on the 2+ ions' orbitals."]}, "run_times": {"this_calculation": ["r²SCAN+U+V self-consistent Hubbard parameters by DFPT with ground states and bands (24 atoms, 8 k-points, 4-point q-mesh): 15 min on 60 vCPUs (AMD EPYC)."]}}